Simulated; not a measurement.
{"series": "Ions by the loss of F from CF2X2, in the gas", "what_changes": "the ligand X", "about": "These values are gathered from the members' own records, and the series may have further members that aren't given here. A pair of members is compared in the methods that have both. The methods disagree on it if two put it in opposite orders, each by more than any stated margin, and it's otherwise too close to tell if one is within that margin. Signs are counted likewise. A percentage is null where the mean size is within the margin. Agreement between methods doesn't show that they're right.", "quantities": [{"quantity": "the threshold at 0 K of dissociative attachment, with the electron on what is lost, in eV", "methods_and_checks": ["A threshold is the least energy that an electron has to bring for the parts at rest, with no barrier or resonance calculated, and a negative one means that the step gives out energy. Single points in PySCF, in a triple-zeta basis with diffuse functions (quadruple zeta for CCSD(T)), on ωB97X-D3(BJ) structures, with a shared spin–orbit shift and, unless the value is vertical, zero-point energy. A member may never have been made. Each ion has the lowest form that any start reached. Other isomers weren't searched for, and may lie lower. Thresholds of attachment aren't checked against measurements."], "members": [{"member": "e⁻ + CH2F2 → CH2F + F⁻ (X = H)", "ωB97M-V": 1.76, "PBE0-D3(BJ)": 1.75, "r²SCAN-D4": 1.65, "B2GP-PLYP-D3(BJ)": 1.64, "CCSD(T)": 1.73}, {"member": "e⁻ + CF2Cl2 → CFCl2 + F⁻ (X = Cl)", "ωB97M-V": 1.61, "PBE0-D3(BJ)": 1.51, "r²SCAN-D4": 1.46, "B2GP-PLYP-D3(BJ)": 1.42, "CCSD(T)": 1.56}, {"member": "e⁻ + CF2Br2 → CFBr2 + F⁻ (X = Br)", "ωB97M-V": 1.56, "PBE0-D3(BJ)": 1.47, "r²SCAN-D4": 1.42, "B2GP-PLYP-D3(BJ)": 1.37, "CCSD(T)": 1.48}, {"member": "e⁻ + CF2I2 → CFI2 + F⁻ (X = I)", "ωB97M-V": 1.45, "PBE0-D3(BJ)": 1.36, "r²SCAN-D4": 1.31, "B2GP-PLYP-D3(BJ)": 1.26, "CCSD(T)": 1.34}], "agreement": {"margin": 0.05, "all methods": {"on_each_member's_sign": {"agree": 4, "disagree": 0}, "on_each_pair's_order": {"agree": 5, "disagree": 0, "too_close_to_tell": 1}}, "PBE0-D3(BJ) against ωB97M-V": {"on_each_member's_sign": {"agree": 4, "disagree": 0}, "on_each_pair's_order": {"agree": 5, "disagree": 0, "too_close_to_tell": 1}, "mean_difference": -0.0725, "mean_absolute_difference_as_percent_of_the_mean_size": 4.5, "mean_absolute_difference_in_changes_between_members_as_percent_of_their_mean_size": 27.6}, "r²SCAN-D4 against ωB97M-V": {"on_each_member's_sign": {"agree": 4, "disagree": 0}, "on_each_pair's_order": {"agree": 5, "disagree": 0, "too_close_to_tell": 1}, "mean_difference": -0.135, "mean_absolute_difference_as_percent_of_the_mean_size": 8.5, "mean_absolute_difference_in_changes_between_members_as_percent_of_their_mean_size": 12.2}, "B2GP-PLYP-D3(BJ) against ωB97M-V": {"on_each_member's_sign": {"agree": 4, "disagree": 0}, "on_each_pair's_order": {"agree": 5, "disagree": 0, "too_close_to_tell": 1}, "mean_difference": -0.173, "mean_absolute_difference_as_percent_of_the_mean_size": 10.8, "mean_absolute_difference_in_changes_between_members_as_percent_of_their_mean_size": 21.4}, "CCSD(T) against ωB97M-V": {"on_each_member's_sign": {"agree": 4, "disagree": 0}, "on_each_pair's_order": {"agree": 5, "disagree": 0, "too_close_to_tell": 1}, "mean_difference": -0.0675, "mean_absolute_difference_as_percent_of_the_mean_size": 4.2, "mean_absolute_difference_in_changes_between_members_as_percent_of_their_mean_size": 27.6}}}, {"quantity": "the threshold at 0 K of dissociative ionisation, in eV", "methods_and_checks": ["A threshold is the least energy that an electron has to bring for the parts at rest, with no barrier or resonance calculated, and a negative one means that the step gives out energy. Single points in PySCF, in a triple-zeta basis with diffuse functions (quadruple zeta for CCSD(T)), on ωB97X-D3(BJ) structures, with a shared spin–orbit shift and, unless the value is vertical, zero-point energy. A member may never have been made. Each ion has the lowest form that any start reached. Other isomers weren't searched for, and may lie lower. The check that follows covers only the members that are marked as within it. On 16 measured thresholds of dissociative ionisation (of halomethanes, three hydrides and three carbonyls), ωB97M-V is off by a mean of 0.25 eV (2.1%), which passes the limit of 3% that was set beforehand, as do its trends."], "members": [{"member": "e⁻ + CH2F2 → CH2F⁺ + F + 2 e⁻ (X = H)", "note": "It's within the check.", "ωB97M-V": 14.05, "PBE0-D3(BJ)": 14.13, "r²SCAN-D4": 14.19, "B2GP-PLYP-D3(BJ)": 14.02, "CCSD(T)": 14.07}, {"member": "e⁻ + CF2Cl2 → CFCl2⁺ + F + 2 e⁻ (X = Cl)", "note": "It's within the check.", "ωB97M-V": 13.04, "PBE0-D3(BJ)": 12.96, "r²SCAN-D4": 12.97, "B2GP-PLYP-D3(BJ)": 12.95, "CCSD(T)": 13.11}, {"member": "e⁻ + CF2Br2 → CFBr2⁺ + F + 2 e⁻ (X = Br)", "note": "It's within the check.", "ωB97M-V": 12.83, "PBE0-D3(BJ)": 12.72, "r²SCAN-D4": 12.74, "B2GP-PLYP-D3(BJ)": 12.69, "CCSD(T)": 12.84}, {"member": "e⁻ + CF2I2 → CFI2⁺ + F + 2 e⁻ (X = I)", "note": "It's within the check.", "ωB97M-V": 12.43, "PBE0-D3(BJ)": 12.28, "r²SCAN-D4": 12.28, "B2GP-PLYP-D3(BJ)": 12.21, "CCSD(T)": 12.33}], "agreement": {"margin": 0.05, "all methods": {"on_each_member's_sign": {"agree": 4, "disagree": 0}, "on_each_pair's_order": {"agree": 6, "disagree": 0}}, "PBE0-D3(BJ) against ωB97M-V": {"on_each_member's_sign": {"agree": 4, "disagree": 0}, "on_each_pair's_order": {"agree": 6, "disagree": 0}, "mean_difference": -0.065, "mean_absolute_difference_as_percent_of_the_mean_size": 0.8, "mean_absolute_difference_in_changes_between_members_as_percent_of_their_mean_size": 14.2}, "r²SCAN-D4 against ωB97M-V": {"on_each_member's_sign": {"agree": 4, "disagree": 0}, "on_each_pair's_order": {"agree": 6, "disagree": 0}, "mean_difference": -0.0425, "mean_absolute_difference_as_percent_of_the_mean_size": 0.9, "mean_absolute_difference_in_changes_between_members_as_percent_of_their_mean_size": 17.6}, "B2GP-PLYP-D3(BJ) against ωB97M-V": {"on_each_member's_sign": {"agree": 4, "disagree": 0}, "on_each_pair's_order": {"agree": 6, "disagree": 0}, "mean_difference": -0.12, "mean_absolute_difference_as_percent_of_the_mean_size": 0.9, "mean_absolute_difference_in_changes_between_members_as_percent_of_their_mean_size": 12.2}, "CCSD(T) against ωB97M-V": {"on_each_member's_sign": {"agree": 4, "disagree": 0}, "on_each_pair's_order": {"agree": 6, "disagree": 0}, "mean_difference": 0.0, "mean_absolute_difference_as_percent_of_the_mean_size": 0.4, "mean_absolute_difference_in_changes_between_members_as_percent_of_their_mean_size": 10.3}}}, {"quantity": "the threshold at 0 K of dissociative attachment, with the electron on what remains, in eV", "methods_and_checks": ["A threshold is the least energy that an electron has to bring for the parts at rest, with no barrier or resonance calculated, and a negative one means that the step gives out energy. Single points in PySCF, in a triple-zeta basis with diffuse functions (quadruple zeta for CCSD(T)), on ωB97X-D3(BJ) structures, with a shared spin–orbit shift and, unless the value is vertical, zero-point energy. A member may never have been made. Each ion has the lowest form that any start reached. Other isomers weren't searched for, and may lie lower. Thresholds of attachment aren't checked against measurements."], "members": [{"member": "e⁻ + CH2F2 → CH2F⁻ + F (X = H)", "ωB97M-V": 4.88, "PBE0-D3(BJ)": 4.96, "r²SCAN-D4": 4.94, "B2GP-PLYP-D3(BJ)": 4.91, "CCSD(T)": 4.89}, {"member": "e⁻ + CF2Cl2 → CFCl2⁻ + F (X = Cl)", "ωB97M-V": 2.88, "PBE0-D3(BJ)": 2.89, "r²SCAN-D4": 2.82, "B2GP-PLYP-D3(BJ)": 2.82, "CCSD(T)": 2.82}, {"member": "e⁻ + CF2Br2 → CFBr2⁻ + F (X = Br)", "ωB97M-V": 2.56, "PBE0-D3(BJ)": 2.52, "r²SCAN-D4": 2.43, "B2GP-PLYP-D3(BJ)": 2.46, "CCSD(T)": 2.45}, {"member": "e⁻ + CF2I2 → CFI2⁻ + F (X = I)", "ωB97M-V": 2.31, "PBE0-D3(BJ)": 2.22, "r²SCAN-D4": 2.12, "B2GP-PLYP-D3(BJ)": 2.2, "CCSD(T)": 2.17}], "agreement": {"margin": 0.05, "all methods": {"on_each_member's_sign": {"agree": 4, "disagree": 0}, "on_each_pair's_order": {"agree": 6, "disagree": 0}}, "PBE0-D3(BJ) against ωB97M-V": {"on_each_member's_sign": {"agree": 4, "disagree": 0}, "on_each_pair's_order": {"agree": 6, "disagree": 0}, "mean_difference": -0.01, "mean_absolute_difference_as_percent_of_the_mean_size": 1.7, "mean_absolute_difference_in_changes_between_members_as_percent_of_their_mean_size": 7.0}, "r²SCAN-D4 against ωB97M-V": {"on_each_member's_sign": {"agree": 4, "disagree": 0}, "on_each_pair's_order": {"agree": 6, "disagree": 0}, "mean_difference": -0.08, "mean_absolute_difference_as_percent_of_the_mean_size": 3.5, "mean_absolute_difference_in_changes_between_members_as_percent_of_their_mean_size": 10.2}, "B2GP-PLYP-D3(BJ) against ωB97M-V": {"on_each_member's_sign": {"agree": 4, "disagree": 0}, "on_each_pair's_order": {"agree": 6, "disagree": 0}, "mean_difference": -0.06, "mean_absolute_difference_as_percent_of_the_mean_size": 2.4, "mean_absolute_difference_in_changes_between_members_as_percent_of_their_mean_size": 5.7}, "CCSD(T) against ωB97M-V": {"on_each_member's_sign": {"agree": 4, "disagree": 0}, "on_each_pair's_order": {"agree": 6, "disagree": 0}, "mean_difference": -0.075, "mean_absolute_difference_as_percent_of_the_mean_size": 2.5, "mean_absolute_difference_in_changes_between_members_as_percent_of_their_mean_size": 6.2}}}]}